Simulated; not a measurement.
{"material": "amorphous SiO₂/largely crystalline HfO₂ with an oxide layer of 75% Ge and 25% Ba", "family": "dipole layers between amorphous silica and largely crystalline hafnia", "design": {"dopant": "Ba", "codopant": "Ge", "share": 75}, "added_cations_1e14_per_cm2": {"Ba": 1.81, "Ge": 5.44}, "method": "Learned potentials made this structure. NEP89 quenched the two films, and PET-MAD relaxed them, and then, with every mass set to 25 u, melted the middle of the stack at 5000 K, held it at 3200 K for 4.5 ps, cooled it to 1400 K in 9 ps and then to 100 K, and relaxed it. r²SCAN at 500 eV (PAW, Γ point, dipole correction) then relaxed it for up to 12 steps, towards 0.12 eV/Å. Atoms tagged 0 stayed where the potentials put them, and those tagged 2 moved as one body. The undoped stacks' and crystalline oxides' values were calculated beforehand in the DFT code, with the same PAW files. A threshold shift is the vacuum step of a blank, which is the same stack with a layer of HfO₂, less this stack's.", "check_against_measurements": "This method missed its check: for six elements, differences between mean shifts were 0.32 V off, where 0.25 was allowed and predicting no change gives 0.44. That supports a large change's direction, and not its size. The other quantities are unchecked. No measured shift was compared for Ba. No measured shift was compared for Ge.", "limits": "There is no silicon channel, gate metal or fixed charge, and the layer was put at the interface by hand. The potentials have no explicit long-range electrostatics. PET-MAD's energies favour large dipoles more than r²SCAN's do, so it probably exaggerates differences between layers. The slab's free faces can set its gap. The melt's height is fixed by an assumed volume for each oxide, which the added thickness mostly repeats.", "note": "This is one small glass. Its step scatters from glass to glass by 0.6 to 1.2 V, depending on the layer, so only the mean of many is a prediction. A state's shares are as the DFT code divides it among the atoms, and another division would give other shares.", "zero_of_the_shifts": "The blank only adds HfO₂ to HfO₂, which should shift nothing, yet its vacuum step lies 0.26 ± 0.05 V from that of the stack with no layer, for an unknown cause. So the zero of these shifts is unsure by about that much, and those from the blank were mostly more negative than the measured ones.", "threshold_shift_of_all_cells_V": {"mean": -0.513, "standard_error": 0.077, "cells": 126, "mean_from_the_stack_with_no_layer": -0.243}, "r2SCAN": {"vacuum_step_hafnia_less_silica_eV": -1.495, "slab_gap_eV": 3.692, "highest_filled_state_shares": {"O": 0.94, "Si": 0.0, "Hf": 0.03, "Ba": 0.0, "Ge": 0.03}, "lowest_empty_state_shares": {"O": 0.41, "Si": 0.0, "Hf": 0.56, "Ba": 0.0, "Ge": 0.02}, "threshold_shift_V": -0.122, "largest_force_left_eV_per_angstrom": 0.283, "dopants": {"Ba": {"effective_coordination_number": 5.41, "oxygen_bond_angstrom": 2.782, "share_of_its_oxygens_on_Si": 0.0, "share_of_its_oxygens_on_Hf": 1.0}, "Ge": {"effective_coordination_number": 4.12, "oxygen_bond_angstrom": 1.762, "share_of_its_oxygens_on_Si": 0.33, "share_of_its_oxygens_on_Hf": 0.71}}, "Si_O_Si_bridges": 43, "oxygens_on_one_Si": 10, "O_O_bonds": 0}, "structure_from_the_learned_potentials": {"cell_angstrom": [10.5, 10.5, 29.0], "elements": "O O O O Si O Si O O O O O Si O O Si Si Si O Si Si O O O Si O Si O O Si O O O Si O O O O O Si Si O O Si O O O O O Si Si O O O O O O Si Si O Si O O O Si Si O O Si O O Si O O Hf Hf O O O O O O O O O Hf Hf O Hf O Hf Hf Hf Hf O O Hf O Hf O O O O O O O O Hf Hf O Hf Hf Hf O O O Hf O O O O O O Hf O Hf O O O O O O Hf Hf O O O Hf O O O O Hf Hf O Ba Ba O O Ge O O O O O Ge O O O Ge O Ge Ge Ge O O", "tags": "1011000011011110101110010000111011011111000100010111010000001110010100101121121211222112121112222122121112122222112222212112111112122121111222121111111111111111111111", "positions_angstrom": [[0.882, 2.185, 12.478], [8.443, 6.073, 7.676], [3.512, 5.125, 10.351], [5.776, 9.886, 11.975], [9.724, 2.888, 8.157], [2.887, 0.908, 7.861], [4.263, 3.494, 6.829], [10.034, 6.24, 5.666], [0.889, 9.239, 9.92], [2.797, 9.339, 11.903], [4.219, 4.968, 6.162], [0.819, 7.633, 11.975], [3.516, 1.781, 9.138], [5.432, 6.769, 9.853], [9.533, 5.838, 12.75], [7.697, 0.242, 5.687], [2.618, 10.125, 13.304], [8.454, 5.959, 6.042], [7.037, 1.551, 10.978], [2.426, 2.172, 11.991], [2.831, 4.996, 11.805], [3.634, 6.554, 8.024], [2.22, 6.694, 5.86], [9.393, 0.575, 11.608], [1.938, 1.7, 6.775], [7.77, 4.581, 5.452], [6.352, 8.117, 5.946], [4.83, 7.526, 5.802], [7.659, 5.353, 10.052], [6.01, 0.341, 10.645], [8.902, 3.197, 11.875], [3.028, 2.708, 6.073], [8.915, 8.821, 8.862], [8.998, 5.586, 9.124], [8.655, 2.882, 6.97], [9.155, 2.032, 9.43], [5.572, 7.727, 13.695], [3.165, 3.542, 12.388], [2.458, 1.993, 10.367], [8.631, 1.872, 10.961], [7.491, 9.409, 8.33], [9.236, 10.458, 5.243], [0.541, 7.594, 7.761], [1.824, 8.462, 10.994], [6.641, 9.567, 5.214], [3.904, 3.24, 8.422], [10.012, 4.357, 8.792], [6.658, 9.817, 9.61], [6.643, 8.289, 7.529], [3.872, 6.497, 9.583], [6.563, 6.231, 10.869], [2.845, 7.566, 10.171], [7.672, 0.173, 7.321], [8.164, 5.837, 16.774], [0.144, 10.117, 7.528], [0.609, 8.67, 5.359], [5.844, 3.1, 6.658], [0.024, 8.908, 8.609], [0.727, 7.261, 6.16], [7.322, 1.73, 5.134], [0.082, 6.248, 11.583], [3.195, 1.089, 12.914], [1.234, 5.111, 11.599], [1.306, 0.767, 5.603], [0.179, 10.134, 5.898], [6.601, 8.626, 12.64], [0.671, 2.4, 7.576], [9.924, 6.493, 10.12], [3.73, 6.478, 6.427], [7.495, 7.1, 5.4], [4.729, 0.999, 9.897], [7.357, 3.101, 6.041], [7.616, 8.722, 18.882], [5.575, 7.223, 17.336], [7.427, 7.188, 23.437], [2.68, 3.961, 19.895], [0.63, 0.078, 18.051], [8.575, 1.938, 23.865], [7.009, 5.667, 19.714], [8.901, 3.69, 22.052], [7.949, 3.107, 18.965], [10.083, 3.906, 14.659], [3.324, 5.435, 23.863], [0.927, 3.686, 21.859], [0.888, 8.938, 23.818], [6.137, 3.915, 19.662], [6.988, 4.504, 15.958], [8.576, 8.936, 23.865], [7.302, 6.888, 18.278], [6.175, 3.69, 21.853], [8.127, 9.953, 15.228], [4.051, 5.773, 17.32], [1.178, 7.413, 19.732], [7.427, 3.688, 23.439], [3.33, 8.942, 23.862], [6.134, 8.94, 23.806], [4.766, 8.94, 22.332], [7.773, 2.733, 16.327], [10.018, 8.939, 22.343], [3.33, 1.939, 23.861], [0.032, 7.546, 18.14], [3.646, 3.688, 22.044], [9.073, 8.621, 16.274], [1.623, 5.52, 20.012], [10.284, 9.059, 20.202], [3.651, 7.189, 22.052], [5.674, 4.351, 17.602], [4.766, 1.94, 22.332], [7.43, 0.187, 23.439], [0.886, 1.94, 23.82], [10.018, 1.939, 22.344], [2.18, 3.687, 23.442], [6.402, 0.152, 19.739], [0.989, 10.078, 13.544], [8.899, 7.192, 22.047], [6.13, 5.439, 23.809], [2.18, 7.188, 23.443], [6.177, 7.187, 21.851], [0.929, 7.191, 21.858], [3.304, 6.94, 15.922], [3.65, 0.191, 22.045], [2.914, 4.24, 17.896], [2.34, 9.214, 19.847], [2.184, 0.188, 23.444], [6.26, 9.691, 15.662], [1.191, 0.536, 19.826], [3.392, 6.05, 12.924], [10.276, 2.088, 20.211], [5.394, 1.943, 20.216], [0.882, 5.443, 23.811], [7.162, 7.575, 11.544], [8.572, 5.441, 23.862], [4.764, 5.438, 22.334], [9.49, 9.412, 18.224], [6.134, 1.941, 23.806], [5.044, 9.108, 20.036], [9.672, 5.112, 20.108], [4.611, 8.562, 15.769], [8.294, 0.576, 19.239], [8.903, 0.188, 22.053], [0.928, 0.187, 21.863], [6.178, 0.188, 21.852], [10.182, 2.325, 15.965], [10.014, 5.442, 22.338], [3.935, 9.572, 17.407], [0.161, 6.566, 15.759], [3.45, 1.713, 16.936], [1.416, 1.792, 15.623], [3.149, 7.114, 18.691], [3.756, 8.746, 18.916], [5.902, 5.368, 12.089], [7.882, 9.131, 13.446], [8.908, 0.638, 16.852], [4.446, 4.936, 20.1], [7.497, 4.476, 14.039], [9.025, 4.22, 13.293], [3.402, 9.567, 14.572], [2.534, 1.935, 19.546], [10.336, 3.342, 17.731], [9.69, 3.576, 19.351], [5.194, 5.226, 15.084], [10.402, 0.834, 13.01], [5.055, 5.982, 13.508], [7.769, 1.673, 17.801], [6.128, 1.056, 17.917], [9.319, 1.072, 14.363]]}, "structure_after_r2SCAN": {"cell_angstrom": [10.5, 10.5, 29.0], "elements": "O O O O Si O Si O O O O O Si O O Si Si Si O Si Si O O O Si O Si O O Si O O O Si O O O O O Si Si O O Si O O O O O Si Si O O O O O O Si Si O Si O O O Si Si O O Si O O Si O O Hf Hf O O O O O O O O O Hf Hf O Hf O Hf Hf Hf Hf O O Hf O Hf O O O O O O O O Hf Hf O Hf Hf Hf O O O Hf O O O O O O Hf O Hf O O O O O O Hf Hf O O O Hf O O O O Hf Hf O Ba Ba O O Ge O O O O O Ge O O O Ge O Ge Ge Ge O O", "tags": "1011000011011110101110010000111011011111000100010111010000001110010100101121121211222112121112222122121112122222112222212112111112122121111222121111111111111111111111", "positions_angstrom": [[0.851, 2.322, 12.381], [8.443, 6.073, 7.676], [3.579, 5.172, 10.341], [5.837, 10.001, 11.974], [9.724, 2.888, 8.157], [2.887, 0.908, 7.861], [4.263, 3.494, 6.829], [10.034, 6.24, 5.666], [0.901, 9.294, 9.887], [2.835, 9.428, 11.799], [4.219, 4.968, 6.162], [0.831, 7.716, 11.932], [3.502, 1.798, 9.128], [5.455, 6.874, 9.829], [9.527, 5.91, 12.643], [7.697, 0.242, 5.687], [2.591, 10.251, 13.163], [8.454, 5.959, 6.042], [6.974, 1.67, 10.903], [2.406, 2.313, 11.94], [2.853, 5.109, 11.778], [3.634, 6.554, 8.024], [2.22, 6.694, 5.86], [9.299, 0.659, 11.594], [1.938, 1.7, 6.775], [7.77, 4.581, 5.452], [6.352, 8.117, 5.946], [4.83, 7.526, 5.802], [7.677, 5.432, 10.054], [6.005, 0.405, 10.614], [8.84, 3.265, 11.876], [3.028, 2.708, 6.073], [8.913, 8.816, 8.856], [9.018, 5.608, 9.119], [8.655, 2.882, 6.97], [9.133, 2.06, 9.422], [5.599, 7.906, 13.656], [3.151, 3.662, 12.396], [2.448, 2.108, 10.324], [8.567, 1.966, 10.939], [7.491, 9.409, 8.33], [9.236, 10.458, 5.243], [0.541, 7.594, 7.761], [1.842, 8.519, 10.951], [6.641, 9.567, 5.214], [3.904, 3.24, 8.422], [10.012, 4.357, 8.792], [6.673, 9.871, 9.6], [6.643, 8.289, 7.529], [3.904, 6.548, 9.574], [6.591, 6.34, 10.85], [2.84, 7.59, 10.142], [7.672, 0.173, 7.321], [8.258, 6.137, 16.659], [0.144, 10.117, 7.528], [0.609, 8.67, 5.359], [5.844, 3.1, 6.658], [0.024, 8.908, 8.609], [0.727, 7.261, 6.16], [7.322, 1.73, 5.134], [0.105, 6.332, 11.534], [3.186, 1.206, 12.807], [1.265, 5.208, 11.537], [1.306, 0.767, 5.603], [0.179, 10.134, 5.898], [6.674, 8.746, 12.617], [0.671, 2.4, 7.576], [9.967, 6.548, 10.054], [3.73, 6.478, 6.427], [7.495, 7.1, 5.4], [4.688, 0.99, 9.88], [7.357, 3.101, 6.041], [7.615, 9.3, 18.918], [5.725, 7.681, 17.105], [7.501, 7.816, 23.261], [2.661, 4.526, 19.767], [0.501, 0.806, 17.839], [8.649, 2.566, 23.689], [7.012, 6.242, 19.35], [8.975, 4.317, 21.876], [7.968, 3.624, 18.776], [10.122, 3.984, 14.588], [3.399, 6.062, 23.687], [1.001, 4.313, 21.684], [0.962, 9.565, 23.642], [6.205, 4.466, 19.488], [7.022, 4.87, 15.87], [8.65, 9.564, 23.69], [7.485, 7.519, 17.971], [6.25, 4.318, 21.677], [8.051, 10.181, 15.165], [4.168, 6.222, 17.387], [1.293, 8.044, 19.582], [7.502, 4.316, 23.263], [3.405, 9.57, 23.686], [6.209, 9.567, 23.631], [4.841, 9.568, 22.156], [7.812, 3.093, 16.179], [10.093, 9.566, 22.167], [3.404, 2.566, 23.685], [0.13, 8.14, 18.018], [3.72, 4.316, 21.868], [8.641, 8.861, 16.502], [1.636, 6.127, 19.804], [10.371, 9.69, 20.047], [3.725, 7.817, 21.876], [5.621, 4.624, 17.467], [4.84, 2.568, 22.156], [7.504, 0.815, 23.263], [0.96, 2.568, 23.644], [10.092, 2.567, 22.168], [2.254, 4.315, 23.266], [6.516, 0.649, 19.621], [0.973, 10.206, 13.378], [8.974, 7.819, 21.871], [6.204, 6.067, 23.633], [2.254, 7.816, 23.267], [6.251, 7.815, 21.675], [1.003, 7.819, 21.682], [3.379, 7.264, 15.939], [3.724, 0.819, 21.869], [2.789, 4.829, 17.73], [2.381, 9.898, 19.579], [2.259, 0.816, 23.268], [6.158, 10.194, 15.36], [1.201, 1.158, 19.608], [3.393, 6.208, 12.862], [10.339, 2.718, 20.048], [5.464, 2.531, 20.054], [0.957, 6.07, 23.635], [7.196, 7.686, 11.512], [8.647, 6.069, 23.686], [4.838, 6.066, 22.158], [9.465, 9.93, 18.163], [6.208, 2.569, 23.63], [5.059, 9.718, 19.912], [9.683, 5.678, 19.849], [4.627, 8.897, 15.628], [8.394, 1.162, 19.133], [8.977, 0.816, 21.877], [1.003, 0.815, 21.687], [6.252, 0.815, 21.676], [10.323, 2.431, 15.944], [10.088, 6.069, 22.162], [4.015, 10.07, 17.189], [0.512, 6.177, 16.225], [3.72, 2.315, 16.749], [1.593, 2.168, 15.526], [3.273, 7.71, 18.646], [3.827, 9.364, 18.741], [5.895, 5.506, 12.063], [7.962, 9.2, 13.446], [8.802, 0.924, 16.717], [4.446, 5.484, 19.809], [7.516, 4.696, 13.978], [9.033, 4.336, 13.262], [3.328, 9.698, 14.44], [2.571, 2.519, 19.351], [10.366, 3.831, 17.521], [9.682, 4.128, 19.131], [5.188, 5.457, 15.022], [10.382, 0.97, 12.915], [5.054, 6.177, 13.448], [7.781, 2.119, 17.65], [6.159, 1.452, 17.797], [9.411, 1.206, 14.344]]}, "run_times": ["melt and quench of 2 cells with the learned potential PET-MAD, 64 runs (166 atoms): 2,185 to 6,612 s each on 4 vCPUs (AMD EPYC, Intel Xeon).", "r²SCAN relaxation, 128 runs (166 atoms): 106 to 1,053 s each on 16 vCPUs (AMD EPYC, Intel Xeon).", "HSE06 single point, 4 runs (166 atoms): 388 to 528 s each on 16 vCPUs (AMD EPYC)."]}